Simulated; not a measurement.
{"formula": "CoTi2O5", "space_group": "C2/c", "property": "refractive index and optical absorption", "method": {"name": "r²SCAN+U by independent particles, moved to HSE06's gap, without excitons, local fields, phonons or spin–orbit coupling", "program": "dft", "known_error": "We have no test on magnets, and in our tests on 54 other crystals with direct gaps over 1.2 eV, it missed the refractive index measured below the gap by 3% on average."}, "notes": ["In a magnet one shift for all transitions is crude, and those within an ion's own shell, which colour many such crystals, are missing.", "The onsets share the error of HSE06's gap. In our tests on 44 magnetic insulators of 3d metals, HSE06 missed the measured gap, mostly an edge of absorption, by 0.7 eV on average, and was usually too wide.", "The remaining notes are on the crystal's structure and ground state.", "In our tests on oxides, the gap in r²SCAN with a U missed measured ones by 0.5 eV on average, and was about as often too wide as too narrow.", "r²SCAN+U can choose the wrong magnetic order, or give one to a crystal that really has none."], "values": {"refractive_index_at_long_wavelengths": 2.3, "electronic_permittivity": 5.27, "refractive_index_at_589_nm": 2.4, "refractive_index_at_589_nm_by_polarisation": {"perpendicular to the ab plane": 2.37, "along b": 2.38, "along a": 2.45}, "birefringence_at_long_wavelengths": 0.073, "birefringence_at_589_nm": 0.083, "abbe_number": 16, "onset_of_direct_absorption_at_1_per_μm_eV": 3.39, "onset_above_band_gap_eV": 0.28, "onset_of_direct_absorption_at_10_per_μm_eV": 3.81, "direct_absorption_at_589_nm_per_μm": 0, "efficiency_of_an_ideal_solar_cell_0.5_μm_thick_by_direct_absorption_percent": 1.7}, "structure": {"cell": {"a": 10.023, "b": 5.147, "c": 7.046, "beta": 110.52}, "sites": [["Co", "4a", 0, 0, 0], ["Ti", "8f", 0.1333, 0.4846, 0.2182], ["O", "4e", 0, 0.2163, 0.25], ["O", "8f", 0.086, 0.3569, 0.944], ["O", "8f", 0.1946, 0.1735, 0.6656]], "relaxed_in": "r²SCAN+U (U = 2.3 eV on Co and 1.4 eV on Ti)", "starting_structure": "a calculated one from the Open Quantum Materials Database"}, "ground_state": {"method": "r²SCAN+U", "program": "dft", "energy_above_hull_meV_per_atom": 25, "magnetic_order": "antiferromagnetic"}, "notes_on_the_results": {"notes": ["Every transition is moved up by 0.88 eV, which makes the least direct gap 3.27 eV, as in HSE06. The band gap in HSE06 is 3.11 eV, and without phonons nothing is absorbed between the two.", "The transition across r²SCAN+U's least direct gap is forbidden or nearly so: its Kane energy 2|p|²/m is under 0.01 eV. The first transition at that point whose mean Kane energy is 1 eV or more lies 1.48 eV higher.", "Some polarisation reaches 1 per μm at 3.34 eV, and at 3.50 eV all of them do, a spread of 0.15 eV. The first polarisation lies nearly perpendicular to the ac plane and the last at 21° from a, 80° apart.", "Up to 10 eV, the mean ε₂, smoothed by 0.1 eV, has peaks of 6.1 at 6.0 eV and 6.6 at 8.3 eV.", "Sunlight (AM1.5G) offers 1.3 mA/cm² above the band gap of 3.11 eV, of which a film 500 nm thick on a mirror, with no reflection at its front, absorbs 0.7 by direct transitions. With only the radiative loss of a perfect absorber with that gap, a film's efficiency would be 1.7%.", "The remaining notes are on the crystal's structure and ground state.", "The crystal lies 25 meV per atom above another structure of this formula, one from the Materials Project in space group Cmcm."]}, "run_times": {"this_property": ["HSE06 single point with band energies (32 atoms, 24 k-points, bands at 6 k-points, spin-polarised): 2.7 min on 16 vCPUs (AMD EPYC).", "r²SCAN+U single point with independent-particle optics (32 atoms, 120 k-points, 283 bands, k·p interpolation between the k-points, spin-polarised): 3.5 min on 16 vCPUs (AMD EPYC).", "r²SCAN+U single point with independent-particle optics (32 atoms, 120 k-points, 1 k-point for the optics, 103 empty bands, spin-polarised): 3.6 min on 16 vCPUs (AMD EPYC).", "Together these used 2.6 vCPU-hours."]}}